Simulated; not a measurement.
{"material": "amorphous SiO₂/largely crystalline HfO₂ with an oxide layer of 75% Ac and 25% Mg", "family": "dipole layers between amorphous silica and largely crystalline hafnia", "design": {"dopant": "Mg", "codopant": "Ac", "share": 75}, "added_cations_1e14_per_cm2": {"Ac": 5.44, "Mg": 1.81}, "method": "Learned potentials made this structure. NEP89 quenched the two films, and PET-MAD relaxed them, and then, with every mass set to 25 u, melted the middle of the stack at 5000 K, held it at 3200 K for 4.5 ps, cooled it to 1400 K in 9 ps and then to 100 K, and relaxed it. r²SCAN at 500 eV (PAW, Γ point, dipole correction) then relaxed it for up to 12 steps, towards 0.12 eV/Å. Atoms tagged 0 stayed where the potentials put them, and those tagged 2 moved as one body. The undoped stacks' and crystalline oxides' values were calculated beforehand in the DFT code, with the same PAW files. A threshold shift is the vacuum step of a blank, which is the same stack with a layer of HfO₂, less this stack's.", "check_against_measurements": "This method missed its check: for six elements, differences between mean shifts were 0.32 V off, where 0.25 was allowed and predicting no change gives 0.44. That supports a large change's direction, and not its size. The other quantities are unchecked. No measured shift was compared for Ac.", "limits": "There is no silicon channel, gate metal or fixed charge, and the layer was put at the interface by hand. The potentials have no explicit long-range electrostatics. PET-MAD's energies favour large dipoles more than r²SCAN's do, so it probably exaggerates differences between layers. The slab's free faces can set its gap. The melt's height is fixed by an assumed volume for each oxide, which the added thickness mostly repeats.", "note": "This is one small glass. Its step scatters from glass to glass by 0.6 to 1.2 V, depending on the layer, so only the mean of many is a prediction. A state's shares are as the DFT code divides it among the atoms, and another division would give other shares.", "zero_of_the_shifts": "The blank only adds HfO₂ to HfO₂, which should shift nothing, yet its vacuum step lies 0.26 ± 0.05 V from that of the stack with no layer, for an unknown cause. So the zero of these shifts is unsure by about that much, and those from the blank were mostly more negative than the measured ones.", "threshold_shift_of_all_cells_V": {"mean": -0.437, "standard_error": 0.076, "cells": 127, "mean_from_the_stack_with_no_layer": -0.168}, "r2SCAN": {"vacuum_step_hafnia_less_silica_eV": 0.18, "slab_gap_eV": 3.611, "highest_filled_state_shares": {"Si": 0.0, "O": 0.95, "Hf": 0.03, "Mg": 0.0, "Ac": 0.01}, "lowest_empty_state_shares": {"Si": 0.23, "O": 0.7, "Hf": 0.01, "Mg": 0.0, "Ac": 0.06}, "threshold_shift_V": -1.585, "largest_force_left_eV_per_angstrom": 0.077, "dopants": {"Ac": {"effective_coordination_number": 5.25, "oxygen_bond_angstrom": 2.497, "share_of_its_oxygens_on_Si": 0.37, "share_of_its_oxygens_on_Hf": 0.63}, "Mg": {"effective_coordination_number": 4.58, "oxygen_bond_angstrom": 2.036, "share_of_its_oxygens_on_Si": 0.22, "share_of_its_oxygens_on_Hf": 0.67}}, "Si_O_Si_bridges": 41, "oxygens_on_one_Si": 14, "O_O_bonds": 0}, "structure_from_the_learned_potentials": {"cell_angstrom": [10.5, 10.5, 29.0], "elements": "Si O Si O O Si Si O Si O O O O Si O Si O O O O Si O Si O O Si Si Si O O O O Si O O Si O O O Si O O O Si O Si O O O O O O O Si Si O O O O O O O Si Si Si O Si O O Si O O O Hf O O O Hf Hf O Hf O O O O O O O O O O Hf O O O Hf O O O Hf O O O O O Hf O O O Hf O Hf O Hf Hf O Hf O O O O O Hf Hf O Hf Hf O O O Hf O Hf Hf O O Hf O O O Hf O Hf Hf O Mg Ac Ac O O O Mg Ac O Ac O O Ac O O O Ac O", "tags": "0000110001101111111110100001111010101101010011010100110011100000000011001221112122121221222111111121221122212212212212111222111122122112212221111111111111111111111", "positions_angstrom": [[4.75, 7.036, 8.419], [2.42, 5.132, 5.674], [0.911, 1.338, 5.938], [9.968, 1.146, 5.169], [3.768, 0.649, 16.63], [7.845, 6.372, 8.566], [4.015, 5.354, 6.051], [6.361, 6.863, 8.629], [9.177, 10.267, 5.602], [8.646, 7.702, 8.062], [4.514, 2.24, 11.129], [8.077, 5.046, 7.772], [6.72, 6.163, 17.068], [3.639, 1.057, 10.364], [8.317, 6.612, 10.163], [3.186, 8.517, 10.574], [2.107, 1.612, 10.497], [5.166, 4.544, 11.996], [4.362, 0.917, 8.93], [2.215, 8.652, 9.273], [1.89, 4.696, 9.18], [4.184, 5.686, 7.66], [3.942, 3.818, 11.282], [8.884, 2.545, 7.884], [4.571, 6.675, 5.263], [6.017, 2.934, 6.026], [1.333, 4.062, 6.267], [8.061, 0.424, 10.458], [3.675, 10.044, 10.973], [8.296, 4.054, 16.988], [2.897, 7.783, 11.947], [9.097, 10.41, 7.242], [0.509, 1.319, 15.511], [2.568, 8.235, 5.282], [6.219, 4.277, 15.226], [8.727, 3.839, 6.911], [7.958, 9.277, 10.317], [6.897, 1.14, 9.621], [7.56, 3.459, 5.822], [1.375, 2.907, 11.33], [10.188, 4.301, 6.274], [0.853, 3.972, 10.2], [1.618, 2.688, 5.432], [0.97, 7.788, 8.635], [1.358, 6.22, 8.883], [3.421, 0.5, 15.007], [4.386, 8.223, 7.359], [8.102, 0.807, 11.987], [6.209, 0.022, 7.278], [9.512, 0.766, 9.702], [0.701, 8.116, 7.1], [10.209, 9.089, 5.082], [0.072, 0.43, 16.808], [7.443, 5.034, 16.044], [6.171, 10.5, 5.648], [0.667, 1.459, 7.538], [3.381, 4.51, 9.886], [0.86, 2.813, 15.865], [4.381, 7.534, 9.922], [5.818, 1.536, 5.187], [7.659, 10.104, 5.072], [1.819, 3.884, 7.788], [4.148, 8.184, 5.736], [5.887, 1.155, 8.388], [1.2, 8.951, 5.796], [4.926, 4.071, 5.634], [9.696, 1.158, 8.128], [5.078, 9.391, 5.147], [4.068, 1.721, 14.193], [8.837, 8.113, 9.653], [1.77, 10.483, 5.808], [5.759, 2.565, 7.597], [4.71, 6.176, 19.155], [4.313, 2.476, 23.503], [0.312, 9.479, 21.915], [9.494, 1.518, 19.611], [1.505, 5.832, 18.036], [3.095, 7.269, 18.573], [6.979, 7.726, 22.401], [2.581, 3.657, 12.155], [4.315, 5.974, 23.502], [3.17, 0.726, 23.925], [7.261, 0.374, 20.312], [5.612, 7.724, 23.873], [1.724, 4.254, 20.335], [0.315, 5.978, 21.915], [5.563, 9.478, 21.917], [3.788, 4.162, 17.246], [0.36, 4.225, 23.87], [8.089, 2.476, 22.112], [8.091, 5.976, 22.11], [9.073, 7.647, 14.574], [10.0, 3.923, 19.058], [4.785, 6.721, 14.26], [6.09, 2.925, 18.196], [6.964, 6.198, 19.166], [10.416, 8.292, 13.287], [9.455, 9.025, 18.901], [8.419, 4.226, 23.923], [0.286, 5.84, 19.711], [5.56, 2.477, 21.916], [3.171, 7.727, 23.924], [1.565, 0.612, 20.23], [6.496, 0.832, 15.374], [0.31, 2.475, 21.912], [9.564, 2.475, 23.5], [3.168, 4.226, 23.928], [3.802, 9.023, 19.377], [5.61, 4.225, 23.872], [9.567, 9.475, 23.503], [4.621, 0.928, 19.161], [9.564, 5.975, 23.5], [0.363, 0.727, 23.872], [5.856, 1.164, 17.322], [1.728, 4.226, 22.399], [2.841, 9.477, 22.113], [9.236, 10.221, 20.318], [5.563, 5.975, 21.915], [6.785, 7.915, 20.216], [1.598, 7.361, 20.155], [1.856, 9.093, 17.766], [8.421, 0.728, 23.927], [4.315, 9.476, 23.502], [6.978, 0.726, 22.402], [3.898, 9.53, 14.544], [5.677, 9.606, 19.764], [10.438, 8.964, 17.198], [9.715, 1.064, 14.542], [2.838, 2.477, 22.114], [2.842, 5.975, 22.113], [8.134, 2.977, 18.633], [5.611, 0.728, 23.874], [1.727, 0.725, 22.398], [1.921, 4.264, 16.765], [7.301, 8.042, 13.641], [8.09, 9.476, 22.119], [1.73, 7.726, 22.399], [7.058, 4.371, 20.054], [8.421, 7.723, 23.927], [0.362, 7.727, 23.871], [6.977, 4.226, 22.399], [0.247, 7.526, 15.877], [2.776, 0.254, 18.578], [0.761, 2.526, 19.779], [2.475, 5.24, 15.196], [4.473, 5.398, 15.82], [10.48, 0.057, 12.491], [6.129, 2.413, 13.611], [8.618, 9.04, 15.962], [2.14, 2.301, 18.356], [8.405, 5.792, 14.98], [8.412, 0.491, 15.903], [2.319, 7.475, 14.418], [8.954, 6.398, 19.198], [5.822, 8.456, 15.741], [7.881, 1.31, 17.555], [10.407, 8.335, 9.771], [5.77, 6.895, 12.277], [0.262, 2.324, 12.242], [1.753, 0.51, 14.743], [6.161, 9.692, 17.831], [4.352, 3.726, 19.556], [3.809, 7.295, 16.697]]}, "structure_after_r2SCAN": {"cell_angstrom": [10.5, 10.5, 29.0], "elements": "Si O Si O O Si Si O Si O O O O Si O Si O O O O Si O Si O O Si Si Si O O O O Si O O Si O O O Si O O O Si O Si O O O O O O O Si Si O O O O O O O Si Si Si O Si O O Si O O O Hf O O O Hf Hf O Hf O O O O O O O O O O Hf O O O Hf O O O Hf O O O O O Hf O O O Hf O Hf O Hf Hf O Hf O O O O O Hf Hf O Hf Hf O O O Hf O Hf Hf O O Hf O O O Hf O Hf Hf O Mg Ac Ac O O O Mg Ac O Ac O O Ac O O O Ac O", "tags": "0000110001101111111110100001111010101101010011010100110011100000000011001221112122121221222111111121221122212212212212111222111122122112212221111111111111111111111", "positions_angstrom": [[4.75, 7.036, 8.419], [2.42, 5.132, 5.674], [0.911, 1.338, 5.938], [9.968, 1.146, 5.169], [3.679, 0.531, 16.56], [7.848, 6.378, 8.562], [4.015, 5.354, 6.051], [6.361, 6.863, 8.629], [9.177, 10.267, 5.602], [8.642, 7.706, 8.045], [4.504, 2.19, 11.047], [8.077, 5.046, 7.772], [6.646, 6.077, 16.996], [3.617, 1.021, 10.309], [8.34, 6.604, 10.143], [3.154, 8.498, 10.542], [2.084, 1.566, 10.434], [5.192, 4.448, 11.943], [4.351, 0.878, 8.87], [2.229, 8.662, 9.2], [1.875, 4.688, 9.195], [4.184, 5.686, 7.66], [3.943, 3.759, 11.252], [8.884, 2.545, 7.884], [4.571, 6.675, 5.263], [6.017, 2.934, 6.026], [1.333, 4.062, 6.267], [8.059, 0.425, 10.45], [3.69, 10.011, 10.917], [8.228, 3.984, 16.968], [2.744, 7.762, 11.866], [9.097, 10.41, 7.242], [0.405, 1.216, 15.501], [2.568, 8.235, 5.282], [6.16, 4.145, 15.201], [8.727, 3.839, 6.911], [7.953, 9.28, 10.268], [6.908, 1.148, 9.599], [7.56, 3.459, 5.822], [1.352, 2.85, 11.3], [10.188, 4.301, 6.274], [0.836, 3.945, 10.184], [1.618, 2.688, 5.432], [0.97, 7.788, 8.635], [1.333, 6.21, 8.867], [3.328, 0.385, 14.933], [4.386, 8.223, 7.359], [8.056, 0.783, 11.976], [6.209, 0.022, 7.278], [9.509, 0.763, 9.69], [0.701, 8.116, 7.1], [10.209, 9.089, 5.082], [0.022, 0.284, 16.785], [7.365, 4.933, 15.996], [6.171, 10.5, 5.648], [0.667, 1.459, 7.538], [3.37, 4.516, 9.877], [0.73, 2.713, 15.855], [4.36, 7.512, 9.911], [5.818, 1.536, 5.187], [7.659, 10.104, 5.072], [1.819, 3.884, 7.788], [4.148, 8.184, 5.736], [5.887, 1.155, 8.388], [1.2, 8.951, 5.796], [4.926, 4.071, 5.634], [9.696, 1.158, 8.128], [5.078, 9.391, 5.147], [4.001, 1.557, 14.076], [8.845, 8.113, 9.643], [1.77, 10.483, 5.808], [5.759, 2.565, 7.597], [4.645, 6.063, 19.097], [4.209, 2.364, 23.448], [0.209, 9.367, 21.86], [9.411, 1.392, 19.551], [1.45, 5.699, 18.002], [3.021, 7.14, 18.511], [6.875, 7.614, 22.345], [2.578, 3.577, 12.105], [4.212, 5.862, 23.447], [3.066, 0.614, 23.87], [7.15, 0.27, 20.26], [5.508, 7.612, 23.817], [1.631, 4.131, 20.291], [0.211, 5.866, 21.859], [5.459, 9.366, 21.861], [3.736, 4.008, 17.196], [0.256, 4.114, 23.814], [7.985, 2.364, 22.056], [7.987, 5.864, 22.054], [9.002, 7.528, 14.56], [9.908, 3.813, 19.03], [4.714, 6.592, 14.196], [6.018, 2.806, 18.147], [6.882, 6.087, 19.099], [10.309, 8.201, 13.252], [9.37, 8.913, 18.881], [8.315, 4.114, 23.867], [0.204, 5.721, 19.649], [5.456, 2.365, 21.861], [3.067, 7.615, 23.869], [1.492, 0.503, 20.182], [6.392, 0.653, 15.35], [0.206, 2.363, 21.857], [9.461, 2.363, 23.444], [3.065, 4.114, 23.872], [3.711, 8.901, 19.32], [5.507, 4.113, 23.817], [9.463, 9.363, 23.448], [4.519, 0.809, 19.105], [9.46, 5.863, 23.445], [0.259, 0.615, 23.816], [5.764, 1.046, 17.284], [1.624, 4.114, 22.344], [2.737, 9.365, 22.057], [9.128, 10.113, 20.272], [5.459, 5.863, 21.86], [6.7, 7.796, 20.164], [1.504, 7.249, 20.113], [1.774, 8.953, 17.713], [8.317, 0.616, 23.872], [4.211, 9.364, 23.446], [6.874, 0.614, 22.346], [3.744, 9.392, 14.49], [5.58, 9.48, 19.71], [10.35, 8.817, 17.171], [9.606, 0.973, 14.539], [2.734, 2.365, 22.059], [2.738, 5.863, 22.057], [8.044, 2.869, 18.584], [5.507, 0.616, 23.819], [1.624, 0.613, 22.342], [1.872, 4.125, 16.728], [7.247, 8.001, 13.623], [7.986, 9.364, 22.064], [1.626, 7.614, 22.343], [6.972, 4.271, 20.011], [8.317, 7.611, 23.871], [0.258, 7.615, 23.816], [6.873, 4.114, 22.343], [0.159, 7.379, 15.853], [2.683, 0.125, 18.511], [0.671, 2.41, 19.713], [2.414, 5.073, 15.153], [4.415, 5.259, 15.767], [10.485, -0.018, 12.529], [6.123, 2.267, 13.575], [8.552, 8.906, 15.958], [2.045, 2.176, 18.291], [8.305, 5.67, 14.893], [8.315, 0.341, 15.887], [2.239, 7.333, 14.388], [8.877, 6.285, 19.122], [5.72, 8.375, 15.68], [7.798, 1.207, 17.507], [10.411, 8.347, 9.758], [5.777, 6.802, 12.26], [0.22, 2.284, 12.193], [1.652, 0.444, 14.697], [6.095, 9.58, 17.8], [4.275, 3.581, 19.542], [3.72, 7.157, 16.647]]}, "run_times": ["melt and quench of 2 cells with the learned potential PET-MAD, 64 runs (163 atoms): 2,132 to 4,833 s each on 4 vCPUs (AMD EPYC, Intel Xeon).", "r²SCAN relaxation, 127 runs (163 atoms): 269 to 2,180 s each on 16 vCPUs (AMD EPYC, Intel Xeon).", "HSE06 single point, 4 runs (163 atoms): 701 to 1,604 s each on 16 vCPUs (AMD EPYC, Intel Xeon)."]}